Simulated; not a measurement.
{"formula": "SrZn2(AsO4)2", "space_group": "P2_1/c", "property": "point defect", "of": {"defect": "Sr vacancy"}, "method": {"name": "r²SCAN supercell at one k-point, searched from several starting structures in PBEsol, corrected for its size, and set against HSE06's band edges", "program": "VASP 6.6.1, with our DFT code for the band edges and the permittivity, and pydefect 0.10.1 for the correction", "known_error": "This sort of defect wasn't checked systematically, but donors' levels deeper than 0.1 eV were 0.4 eV from measured ones on average, and anion vacancies' 0.6 eV, and localised holes were up to 0.8 eV too deep; formation energies were 0.5 eV off for Schottky and Frenkel pairs, nearly all in halides, and a like calculation of neutral oxygen vacancies was 0.8 eV off."}, "notes": ["Charges from +2 to −2 were calculated, in a supercell of 104 atoms whose images lie 12.4 Å apart. There, at one mean-value k-point, away from Γ, VASP relaxed 45 defect structures with PBEsol, and then, with r²SCAN, the best at each charge that the defect held. A relaxation stops, often at its first step in the second functional, once it is predicted to gain under 4 meV more in the first or 8 meV in the second, and that gain is counted. One that runs out of steps may have up to 50 meV left. The size correction (after Kumagai and Oba) uses a static permittivity of 7.1 to 7.6 by axis.", "At a charge of 0 or above, the vacancy's holes can bond the anions around it in many ways. So further starting structures brought those anions together, or moved one towards the empty site. The most promising new structures, if any, were also relaxed in r²SCAN, and count where it finds them clearly lower. A still lower one isn't ruled out.", "The remaining notes are on the crystal's structure and ground state.", "The gap in r²SCAN is typically 20 to 30% too narrow, by our tests."], "caution": "Some of these results are doubtful; see the notes after them.", "values": {"host_band_gap_eV": 5.08, "stable_charges": [2, 0, -1, -2], "further_charges_may_be_stable": true, "transition_levels": [{"charges": "+2/0", "above_valence_band_eV": 0.72, "below_conduction_band_eV": 4.36}, {"charges": "0/-1", "above_valence_band_eV": null, "below_conduction_band_eV": null}, {"charges": "-1/-2", "above_valence_band_eV": 2.19, "below_conduction_band_eV": 2.89, "kind": "hole localised at the defect"}], "formation_energy_with_fermi_level_at_valence_band_top_eV": {"+2": 3.55, "+1": 4.52, "0": 4.98, "-1": 5.71, "-2": 7.89}, "formation_energy_with_fermi_level_in_mid_gap_eV": 2.82, "growth_for_these_energies": {"favours_the_defect": "most", "chemical_potentials_from_elements_at_0_K_eV": {"Sr": -7.02}, "in_equilibrium_with": ["O₂ gas at 1000 K and 1 bar", "solid Zn₃(AsO₄)₂ from the Materials Project", "solid SrAs₂O₆ from the Materials Project"]}, "opposite_growth": {"chemical_potentials_from_elements_at_0_K_eV": {"Sr": -5.59}, "in_equilibrium_with": ["solid Sr₃(AsO₄)₂ from the Materials Project", "solid ZnO from the Materials Project", "solid Zn₃As₂O₆ from the Materials Project"], "adds_to_formation_energy_eV": 1.44}, "unpaired_electrons": {"+2": 0, "0": 0, "-1": 1, "-2": 0}, "capture_of_a_carrier": {"charge_before": -1, "captures": "electron", "zero_phonon_line_eV": 2.89, "relaxation_energy_eV": 1.21, "mean_phonon_energy_meV": 63, "huang_rhys_factor": 19.2, "classical_barrier_to_nonradiative_capture_eV": 0.59, "emission_peak_if_radiative_eV": 1.68, "emission_width_at_300_K_eV": 0.71}}, "structure": {"cell": {"a": 8.597, "b": 9.753, "c": 9.278, "beta": 92.06}, "sites": [["Sr", "4e", 0.2487, 0.0834, 0.1149], ["Zn", "4e", 0.0769, 0.6851, 0.0485], ["Zn", "4e", 0.4276, 0.0735, 0.7217], ["As", "4e", 0.0595, 0.0827, 0.7512], ["As", "4e", 0.4503, 0.7033, 0.062], ["O", "4e", 0.0195, 0.0647, 0.312], ["O", "4e", 0.0607, 0.6255, 0.6151], ["O", "4e", 0.0693, 0.2002, 0.6189], ["O", "4e", 0.2382, 0.0664, 0.8324], ["O", "4e", 0.2832, 0.6322, 0.0002], ["O", "4e", 0.4164, 0.2056, 0.5677], ["O", "4e", 0.4283, 0.6331, 0.6186], ["O", "4e", 0.4746, 0.1037, 0.3025]], "relaxed_in": "r²SCAN", "starting_structure": "a measured one from the Crystallography Open Database"}, "ground_state": {"method": "r²SCAN", "program": "our DFT code", "energy_above_hull_meV_per_atom": 0, "magnetic_order": "none"}, "notes_on_the_results": {"notes": ["Aligned by the mean electrostatic potential, HSE06's valence-band top lies 0.89 eV below r²SCAN's, and its conduction-band bottom 0.43 eV above r²SCAN's, whose gap is 3.75 eV with the supercell's settings. Unless it is said below, a deep level stays put while those edges move, so its depth changes by that edge's shift.", "The level (+2/0) takes more than one electron at once (negative U), and there the charge +1 lies 0.26 eV higher. The level (0/−1) isn't settled, since if the localised hole comes out too deep, it comes out too near the valence band. The crossing (0/−2) doesn't depend on that, and lies 1.46 eV above the valence-band top. At the level (−1/−2) the hole is localised on a single O (one with 1 As and 1 Zn neighbours). Its energy is taken from the orbital that it empties, in the distorted cell with that orbital filled, since r²SCAN would spread it out, and moves with the valence-band top from r²SCAN to HSE06.", "At a charge of −2, its 7 nearest O (at first 2.56 to 2.74 Å away) move by 0.1 to 0.4 Å outwards. At a charge of 0, its 7 nearest O (at first 2.56 to 2.74 Å away) move by up to 0.2 Å outwards, and two O have formed a bond of 1.52 Å. At a charge of +2, one O atom nearby moves 1.4 Å towards the site, and then has 1 As at 1.68 Å, while 2 other O atoms move 1.0 to 1.1 Å, and 4 atoms have between them formed 2 O–O bonds of 1.51 Å. At a charge of −1 the defect has the localised hole. 74% of its orbital is on one O, with 11% on another O nearby. The first O's bond to As, of 1.67 Å, lengthens by 0.09 Å, and its bond to Zn, of 1.88 Å, lengthens by 0.10 Å.", "At a charge of −1 the defect can capture an electron from the conduction-band bottom, which frees 2.89 eV. The atoms then move, by 3.4 amu^½ Å in mass-weighted distance, and give 1.21 eV to phonons, so the emission peaks at 1.68 eV. Of that relaxation, 0.34 eV is the correction for the cell's size, mostly for the ions' polarisation beyond it. The motion and its forces are only those within the cell. By the forces that set off that motion, the phonons' mean energy is 63 meV, and so the Huang–Rhys factor is 19. That makes the band 0.65 eV wide at half its height in the cold, and 0.71 eV at 300 K. The two states' parabolas cross 0.59 eV up, which is the classical barrier to capture without light. Any error in HSE06's gap passes into these energies. Stiff modes rule the phonons' mean energy, so the Huang–Rhys factor is a lower bound. The electron is taken from its band's edge, though by this method it first traps itself in this crystal, by 0.45 eV, which would lower the zero-phonon line by as much. In our tests in GaN, this method's emission peaks were 0.15 to 0.9 eV too low.", "With the Fermi level at the valence-band top, Zn on Sr's site and a distant vacancy of Zn together cost 1.5 eV less, so there this vacancy may turn into such a pair. By this method a hole also traps itself in the perfect crystal, by 0.87 eV, so no more than the rest of its depth binds it to the defect.", "These numbers aren't settled, and are only for information. Counted from the valence-band top, the runs put the level (0/−1) at 0.73 eV.", "O₂ is taken as no richer than at 1000 K and 1 bar, and all else is at 0 K. With the Fermi level less than 1.13 eV below the conduction-band bottom its energy is below zero, so it would form until it had pushed the Fermi level back.", "The level (+2/0) lies inside r²SCAN's own valence band, and would leave the gap if it moved with that edge to HSE06's. By this method, the last hole at a charge of +2 is bound hardly more deeply, if at all, than one that traps itself in the perfect crystal, which gains 0.87 eV with its self-interaction avoided. So it may belong or pass to the host, and that charge may not be stable. Only the nearest neighbours are listed, so longer bonds may be left out. HSE06 often makes so wide a gap too narrow, by a few tenths of an eV or, in the widest, by over 2 eV, so levels may lie further from one edge or both than is given, and one just inside the true gap may be missed. The edges' error also passes into the formation energies of charged states, and of those with a shallow or localised carrier."]}, "run_times": {"this_property": ["Our DFT code, r²SCAN single point (52 atoms, 16 k-points): 14 s on 16 vCPUs (AMD EPYC).", "Our DFT code, HSE06 single point (52 atoms, 8 k-points): 3.6 min on 32 vCPUs (AMD EPYC).", "Our DFT code, r²SCAN single point with band energies (52 atoms, 36 k-points, bands at 4 k-points): 24 s on 16 vCPUs (AMD EPYC).", "Our DFT code, r²SCAN DFPT Γ-point phonons, permittivity and Born charges with their ground state (52 atoms, 16 k-points, further k-points of its own for the field's response): 5.8 min on 16 vCPUs (AMD EPYC).", "pydefect, finite-size charge corrections, 39 runs: 2 to 4 s each on 4 vCPUs, summing to 1.7 min.", "Its runs, timed or not, include those on the perfect crystal, and any on an element, but not those behind its hull of competing phases."]}}